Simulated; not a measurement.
{"formula": "CaAuP", "space_group": "P6_3/mmc", "property": "surface energy and work function", "of": {"face": "(1 0 -1 0)", "termination": "half a plane of Ca, with AuP at 1.23 Å beneath it as cut"}, "method": {"name": "r²SCAN on a slab", "program": "dft", "known_error": "In our r²SCAN tests, work functions were 0.2 eV too low on average and up to 0.7 (37 faces of 16 crystals), and five elements' mean surface energies within 21% of measurement; compounds' are untested."}, "notes": ["Those differ slightly, which adds to the error of any difference between the runs, and can by itself fail a check.", "The surface stress is rough: in our test on one face of a metal, it went from 0.8 to 1.9 N/m with the mesh and the thickness.", "The cut leaves half of one plane on each side, and a face that ends in a whole plane can have very different values.", "The cut breaks 17.8 Ca–Au (3.16 Å), 17.8 Ca–P (3.16 Å) and 5.9 Au–P (2.46 Å) bonds per nm², for the two new faces together.", "The slab is bare and stoichiometric. A learned potential (PET-OMat) chose its cut and starting positions, from which r²SCAN relaxed it. A reconstruction may have been missed, and no other thickness was tried.", "The values leave out spin–orbit coupling."], "values": {"surface_energy_J_per_m2": 1.18, "work_function_eV": 2.11, "tensile_surface_stress_averaged_over_directions_N_per_m": -1.6, "outer_atoms_move_out_from_slab_middle_A": {"Ca": -0.44}}, "structure": {"cell": {"a": 4.263, "c": 7.927}, "sites": [["Ca", "2a", 0, 0, 0], ["Au", "2c", "1/3", "2/3", 0.25], ["P", "2d", "1/3", "2/3", 0.75]], "relaxed_in": "r²SCAN", "starting_structure": "a measured one from the Crystallography Open Database", "slab": {"atoms": 24, "thickness_A": 14.8, "surface_cell": {"a": 4.26, "b": 7.93, "gamma": 90.0}}}, "ground_state": {"method": "r²SCAN", "program": "dft", "energy_above_hull_meV_per_atom": 0, "magnetic_order": "none"}, "notes_on_the_results": {"notes": ["Another cut of this face gives 1.07 J/m²."]}, "run_times": {"this_property": ["The learned potential PET-OMat, first guess at the structure, which DFT may not use (6 atoms): 12 s on 4 vCPUs (Intel Xeon).", "The learned potential PET-OMat, screening and relaxations of candidate slabs, 3 runs (at most 112 atoms): from 25 s (1 face) to 4.1 min (13 faces) on 16 vCPUs (Intel Xeon), summing to 5.7 min.", "r²SCAN relaxation in a fixed cell, 4 runs (cell with vacuum): from 31 s (24 atoms, 45 k-points, 5 steps) to 66 s (30 atoms, 36 k-points, 7 steps) on 16 vCPUs (AMD EPYC), summing to 3.7 min.", "r²SCAN single point, 5 runs: from 24 s (12 atoms, 936 k-points) to 64 s (48 atoms, 49 k-points, cell with vacuum) on 16 vCPUs (AMD EPYC), summing to 3.7 min.", "r²SCAN single point, 2 runs (6 atoms): 58 s (1,638 k-points) and 85 s (1,560 k-points) on 4 vCPUs (AMD EPYC).", "r²SCAN single point (24 atoms, 104 k-points, cell with vacuum): 63 s on 16 vCPUs (AMD EPYC).", "r²SCAN single point with band energies (48 atoms, 49 k-points, bands at 16 k-points, cell with vacuum): 1.7 min on 16 vCPUs (AMD EPYC).", "Together these used 4.4 vCPU-hours.", "These runs were for 4 cuts of its faces together."]}}